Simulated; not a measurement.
{"formula": "CaC2", "space_group": "I4/mmm", "property": "point defect", "of": {"defect": "C vacancy"}, "method": {"name": "HSE06 supercell at one k-point, with the atoms held where r²SCAN left them after a search in PBEsol, and corrected for its size", "program": "VASP 6.6.1, with our DFT code for the band gap and the permittivities, and pydefect 0.10.1 for the correction"}, "notes": ["Charges from +2 to −2 were calculated, in a supercell of 48 atoms whose images lie 10.0 Å apart. There, at one mean-value k-point, away from Γ, VASP relaxed 13 defect structures with PBEsol, and then, with r²SCAN, the best at each charge that the defect held. A relaxation stops, often at its first step in the second functional, once it is predicted to gain under 4 meV more in the first or 8 meV in the second, and that gain is counted. One that runs out of steps may have up to 50 meV left. The size correction (after Kumagai and Oba) uses a static permittivity of 7.4 to 10.3 by axis.", "Each charge's spin was chosen at a k-point that splits degenerate levels, and in PBEsol unless another came close there, so a higher one may be the true one.", "The remaining notes are on the crystal's structure and ground state.", "The gap in r²SCAN is typically 20 to 30% too narrow, by our tests."], "caution": "Some of these results are doubtful; see the notes after them.", "values": {"host_band_gap_eV": 2.61, "stable_charges": [1, 0], "transition_levels": [{"charges": "+1/0", "above_valence_band_eV": 1.57, "below_conduction_band_eV": 1.04}]}, "structure": {"cell": {"a": 3.866, "c": 6.393}, "sites": [["Ca", "2a", 0, 0, 0], ["C", "4e", 0, 0, 0.4021]], "relaxed_in": "r²SCAN", "starting_structure": "a calculated one from the Materials Project"}, "ground_state": {"method": "r²SCAN", "program": "our DFT code", "energy_above_hull_meV_per_atom": 94, "magnetic_order": "none"}, "notes_on_the_results": {"notes": ["VASP then ran HSE06 on two of the defect's structures and on the perfect cell, with the atoms held. Those are the states that were stable in r²SCAN or might become so, and the hybrid hasn't tested any other charge. The valence-band top is the perfect cell's highest level, moved by r²SCAN's step from its k-point to the true top, and the gap of 2.6 eV is HSE06's by our DFT code.", "As the Fermi level rises through the gap, the defect's charge goes from +1 to 0. (+1/0) lies 1.57 eV above the valence-band top and 1.04 eV below the conduction-band bottom. No negative state was found to be stable in the gap.", "Counting from the valence-band top, the study from r²SCAN's energies, in the same gap, has (+1/0) at 1.67 eV.", "At a charge of 0, with two unpaired electrons and 82% of the atoms' spin on one C, its nearest C (at first 1.25 Å away) moves about 0.35 Å inwards. At a charge of +1, with one unpaired electron and 72% of the atoms' spin on one C, its nearest C (at first 1.25 Å away) moves about 0.65 Å inwards.", "HSE06 often makes so wide a gap too narrow, by a few tenths of an eV or, in the widest, by over 2 eV, so levels may lie further from one edge or both than is given, and one just inside the true gap may be missed.", "Another form of this crystal is 4 meV per atom lower, so this one may be unstable to a distortion that this supercell can't hold."], "on_the_method": {"known_error": "This sort of defect wasn't checked systematically, but donors' levels deeper than 0.1 eV were 0.3 eV from measured ones on average, and anion vacancies' 0.5 eV."}}, "run_times": {"this_property": ["Our DFT code, r²SCAN single point (3 atoms, 200 k-points): 4 s on 4 vCPUs (AMD EPYC).", "Our DFT code, HSE06 single point with band energies (3 atoms, 6×6×6 k-mesh, bands at 3 k-points): 11 s on 16 vCPUs (AMD EPYC).", "Our DFT code, r²SCAN single point with band energies (3 atoms, 432 k-points, bands at 4 k-points): 4 s on 4 vCPUs (AMD EPYC).", "Our DFT code, r²SCAN DFPT Γ-point phonons, permittivity and Born charges with their ground state (3 atoms, 7×7×7 k-mesh, further k-points of its own for the field's response): 14 s on 4 vCPUs (AMD EPYC).", "pydefect, finite-size charge corrections, 16 runs: 2 to 3 s each on 4 vCPUs, summing to 35 s.", "Its runs, timed or not, include those on the perfect crystal, and the semilocal search for the defect's structures."]}}